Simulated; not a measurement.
{"formula": "Fe2P2O7", "space_group": "P2_1/c", "property": "phonon spectrum", "method": {"name": "harmonic phonons by finite displacements in r²SCAN+U", "program": "The DFT code for the forces and phonopy 4.13 for the interpolation, with our own scripts for the force constants and sums", "known_error": "In our tests of r²SCAN on magnetic insulators, mostly with a U, the highest optical frequency at Γ, without any longitudinal shift, was typically 1% from the measured one and at worst 35% (17 crystals), and the entropy, which lacks the spins' part, up to 22% too low (4)."}, "notes": ["The force constants are from frozen waves at 12 distinct wavevectors, on a superlattice that is at least 10 Å across.", "The LO–TO splitting is from Born charges and ε∞ found by perturbation theory with PBEsol+U, on the crystal as relaxed in PBEsol+U, with a U of 3.5 eV on Fe, so the longitudinal modes and the highest frequency are less sure than the rest.", "The optical frequencies at Γ are without the shift of the longitudinal modes.", "The sums over the modes are given whether or not the crystal survives to each temperature, and leave out anharmonicity, thermal expansion and the spins' part.", "An instability between the calculated wavevectors could be missed, as could a weak one to a uniform strain.", "The Debye temperature is that of a Debye spectrum with the same mean frequency, and can lie far from the usual one, which rests on the sound waves.", "The dispersion's lines are in the reciprocal axes of the conventional cell, and run from Γ up to the wave that doubles the primitive cell. A point with * is interpolated, which is least sure for the lowest branches, and can make a real mode imaginary. At ζ = 0 the longitudinal modes have their shift for that direction.", "Wavevectors q are in the reciprocal axes of the conventional cell.", "The remaining notes are on the crystal's structure and ground state.", "In our tests on oxides, the gap in r²SCAN with a U missed measured ones by 0.5 eV on average, and was about as often too wide as too narrow.", "r²SCAN+U can choose the wrong magnetic order, or give one to a crystal that really has none."], "caution": "The crystal's structure or ground state is in some doubt; see the notes after the results.", "structure": {"cell": {"a": 4.509, "b": 9.991, "c": 5.459, "beta": 97.06}, "sites": [["Fe", "4e", 0.3853, 0.1568, 0.5992], ["P", "4e", 0.1444, 0.6104, 0.3452], ["O", "2a", 0, 0, 0], ["O", "4e", 0.1114, 0.2004, 0.2603], ["O", "4e", 0.288, 0.5381, 0.1432], ["O", "4e", 0.3793, 0.6812, 0.524]], "relaxed_in": "r²SCAN+U (U = 2.5 eV on Fe)", "starting_structure": "a measured one from the Crystallography Open Database"}, "values": {"has_imaginary_modes": false, "highest_frequency_cm-1": 1216, "optical_frequencies_at_gamma_cm-1": [67, 81, 88, 118, 123, 132, 135, 136, 152, 166, 180, 182, 209, 210, 211, 212, 225, 228, 233, 244, 247, 271, 271, 305, 306, 310, 331, 358, 361, 376, 389, 420, 429, 431, 454, 457, 486, 513, 513, 522, 529, 532, 550, 556, 580, 582, 593, 709, 711, 938, 952, 1037, 1043, 1050, 1060, 1064, 1091, 1092, 1095, 1102, 1108, 1115, 1181], "highest_longitudinal_frequency_at_gamma_cm-1": 1207, "frequencies_at_zone_boundary_cm-1": {"q = (1/2, 0, 0)": [42, 77, 98, 108, 116, 121, 128, 129, 149, 149, 155, 157, 168, 190, 195, 197, 202, 206, 211, 218, 220, 230, 240, 247, 261, 268, 303, 306, 309, 352, 353, 355, 390, 400, 404, 407, 434, 436, 452, 463, 508, 515, 527, 543, 544, 553, 559, 574, 581, 581, 712, 715, 944, 963, 1028, 1031, 1048, 1064, 1075, 1076, 1079, 1094, 1123, 1125, 1162, 1216], "q = (1/2, 1/2, 1/2)": [55, 55, 95, 95, 119, 119, 128, 128, 132, 132, 142, 142, 172, 172, 173, 173, 208, 208, 213, 213, 240, 240, 258, 258, 270, 270, 314, 314, 328, 328, 346, 346, 381, 381, 407, 407, 443, 443, 443, 443, 514, 514, 532, 532, 551, 551, 559, 559, 589, 589, 717, 717, 945, 945, 1034, 1034, 1055, 1055, 1086, 1086, 1113, 1113, 1129, 1129, 1138, 1138], "q = (0, 1/2, 0)": [58, 58, 63, 63, 96, 96, 111, 111, 133, 133, 147, 147, 168, 168, 172, 172, 204, 204, 218, 218, 234, 234, 257, 257, 272, 272, 316, 316, 327, 327, 362, 362, 383, 383, 423, 423, 438, 438, 477, 477, 513, 513, 527, 527, 553, 553, 578, 578, 601, 601, 710, 710, 952, 952, 1040, 1040, 1062, 1062, 1092, 1092, 1099, 1099, 1101, 1101, 1188, 1188], "q = (1/2, 0, 1/2)": [61, 61, 103, 103, 119, 119, 124, 124, 135, 135, 145, 145, 163, 163, 183, 183, 202, 202, 210, 210, 235, 235, 261, 261, 265, 265, 318, 318, 328, 328, 349, 349, 383, 383, 408, 408, 436, 436, 447, 447, 513, 513, 534, 534, 551, 551, 556, 556, 591, 591, 717, 717, 946, 946, 1034, 1034, 1056, 1056, 1088, 1088, 1110, 1110, 1121, 1121, 1146, 1146], "q = (0, 1/2, 1/2)": [79, 79, 105, 105, 110, 110, 122, 122, 145, 145, 146, 146, 182, 182, 186, 186, 206, 206, 214, 214, 217, 217, 245, 245, 271, 271, 290, 290, 329, 329, 365, 365, 402, 402, 423, 423, 446, 446, 466, 466, 510, 510, 519, 519, 540, 540, 558, 558, 599, 599, 717, 717, 958, 958, 1037, 1037, 1055, 1055, 1072, 1072, 1107, 1107, 1114, 1114, 1174, 1174], "q = (1/2, 1/2, 0)": [80, 80, 94, 94, 113, 113, 124, 124, 144, 144, 165, 165, 171, 171, 197, 197, 202, 202, 217, 217, 236, 236, 246, 246, 271, 271, 295, 295, 321, 321, 355, 355, 399, 399, 402, 402, 437, 437, 458, 458, 511, 511, 548, 548, 549, 549, 556, 556, 582, 582, 713, 713, 952, 952, 1031, 1031, 1059, 1059, 1075, 1075, 1083, 1083, 1122, 1122, 1192, 1192], "q = (0, 0, 1/2)": [81, 81, 94, 94, 116, 116, 119, 119, 144, 144, 158, 158, 174, 174, 194, 194, 197, 197, 210, 210, 230, 230, 238, 238, 266, 266, 306, 306, 329, 329, 358, 358, 401, 401, 421, 421, 447, 447, 466, 466, 510, 510, 519, 519, 535, 535, 566, 566, 600, 600, 716, 716, 958, 958, 1037, 1037, 1054, 1054, 1075, 1075, 1096, 1096, 1134, 1134, 1166, 1166]}, "dispersion_cm-1": {"(ζ, 0, 0)": {"ζ = 0": [0, 0, 0, 76, 81, 88, 118, 123, 132, 135, 136, 152, 174, 180, 182, 210, 211, 212, 215, 225, 228, 236, 244, 271, 271, 298, 306, 310, 314, 331, 358, 361, 376, 389, 420, 430, 431, 454, 461, 486, 513, 522, 524, 529, 532, 551, 556, 580, 582, 599, 709, 711, 938, 960, 1037, 1043, 1050, 1064, 1082, 1091, 1092, 1095, 1108, 1115, 1181, 1207], "ζ = 1/4": [42, 76, 82, 90, 112, 113, 117, 121, 129, 132, 144, 152, 154, 182, 183, 191, 199, 209, 222, 232, 232, 233, 248, 262, 275, 278, 301, 316, 317, 329, 354, 357, 385, 393, 407, 420, 428, 453, 454, 481, 510, 520, 522, 536, 542, 547, 558, 578, 584, 586, 712, 712, 950, 951, 1034, 1036, 1051, 1060, 1073, 1078, 1088, 1106, 1112, 1121, 1171, 1214], "ζ = 1/2": [42, 77, 98, 108, 116, 121, 128, 129, 149, 149, 155, 157, 168, 190, 195, 197, 202, 206, 211, 218, 220, 230, 240, 247, 261, 268, 303, 306, 309, 352, 353, 355, 390, 400, 404, 407, 434, 436, 452, 463, 508, 515, 527, 543, 544, 553, 559, 574, 581, 581, 712, 715, 944, 963, 1028, 1031, 1048, 1064, 1075, 1076, 1079, 1094, 1123, 1125, 1162, 1216]}, "(0, ζ, 0)": {"ζ = 0": [0, 0, 0, 67, 81, 88, 118, 123, 132, 136, 136, 159, 166, 180, 182, 209, 210, 212, 213, 225, 228, 233, 244, 247, 271, 283, 305, 306, 310, 352, 358, 361, 376, 389, 420, 429, 431, 454, 457, 488, 513, 518, 522, 529, 550, 556, 573, 580, 593, 605, 709, 711, 951, 952, 1037, 1043, 1060, 1064, 1089, 1092, 1095, 1097, 1102, 1108, 1181, 1187], "ζ = 1/4*": [31, 36, 61, 76, 78, 80, 112, 121, 132, 135, 136, 161, 168, 177, 178, 189, 201, 209, 217, 219, 228, 237, 249, 256, 271, 278, 309, 312, 315, 344, 361, 361, 378, 388, 421, 426, 433, 446, 467, 485, 513, 515, 525, 528, 551, 555, 575, 579, 596, 604, 709, 711, 951, 952, 1038, 1042, 1061, 1063, 1090, 1094, 1094, 1098, 1101, 1106, 1184, 1188], "ζ = 1/2": [58, 58, 63, 63, 96, 96, 111, 111, 133, 133, 147, 147, 168, 168, 172, 172, 204, 204, 218, 218, 234, 234, 257, 257, 272, 272, 316, 316, 327, 327, 362, 362, 383, 383, 423, 423, 438, 438, 477, 477, 513, 513, 527, 527, 553, 553, 578, 578, 601, 601, 710, 710, 952, 952, 1040, 1040, 1062, 1062, 1092, 1092, 1099, 1099, 1101, 1101, 1188, 1188]}, "(0, 0, ζ)": {"ζ = 0": [0, 0, 0, 79, 81, 88, 118, 127, 132, 135, 136, 152, 171, 180, 182, 210, 211, 212, 217, 225, 228, 233, 244, 251, 271, 271, 306, 310, 331, 337, 358, 361, 376, 389, 420, 431, 431, 454, 457, 486, 513, 513, 522, 529, 532, 556, 563, 580, 582, 623, 709, 711, 938, 971, 1037, 1043, 1050, 1064, 1091, 1091, 1092, 1095, 1108, 1115, 1169, 1186], "ζ = 1/4*": [48, 55, 72, 94, 95, 106, 119, 122, 136, 141, 144, 156, 170, 177, 185, 195, 196, 197, 219, 228, 233, 238, 240, 250, 257, 273, 306, 308, 329, 333, 357, 361, 388, 394, 419, 428, 437, 453, 460, 480, 511, 513, 519, 525, 533, 543, 567, 567, 593, 612, 711, 717, 945, 969, 1037, 1040, 1053, 1059, 1076, 1085, 1094, 1095, 1113, 1143, 1162, 1175], "ζ = 1/2": [81, 81, 94, 94, 116, 116, 119, 119, 144, 144, 158, 158, 174, 174, 194, 194, 197, 197, 210, 210, 230, 230, 238, 238, 266, 266, 306, 306, 329, 329, 358, 358, 401, 401, 421, 421, 447, 447, 466, 466, 510, 510, 519, 519, 535, 535, 566, 566, 600, 600, 716, 716, 958, 958, 1037, 1037, 1054, 1054, 1075, 1075, 1096, 1096, 1134, 1134, 1166, 1166]}}, "density_of_states": {"bin_width_cm-1": 100, "percent_of_modes": [6, 19, 15, 11, 9, 15, 0, 3, 0, 3, 11, 7, 0]}, "mean_frequency_cm-1": 481, "mean_frequency_by_element_cm-1": {"Fe": 194, "P": 644, "O": 517}, "debye_temperature_of_the_mean_frequency_K": 923, "widest_gap_cm-1": 213, "branch_groups": [{"branches": 32, "range_cm-1": [0, 366], "kinetic_energy_percent": {"O": 53, "Fe": 36, "P": 11}}, {"branches": 8, "range_cm-1": [376, 488], "kinetic_energy_percent": {"O": 90}}, {"branches": 10, "range_cm-1": [505, 631], "kinetic_energy_percent": {"O": 72, "P": 26}}, {"branches": 2, "range_cm-1": [709, 723], "kinetic_energy_percent": {"P": 59, "O": 40}}, {"branches": 2, "range_cm-1": [936, 990], "kinetic_energy_percent": {"O": 87, "P": 13}}, {"branches": 12, "range_cm-1": [1028, 1216], "kinetic_energy_percent": {"O": 67, "P": 33}}], "zero_point_energy_meV_per_atom": 89.5, "vibrational_free_energy_meV_per_atom": {"50 K": 89, "100 K": 88, "200 K": 80, "298 K": 65, "600 K": -10, "1000 K": -163}, "vibrational_entropy_J_per_K_mol_atoms": {"50 K": 1.1, "100 K": 4.3, "200 K": 11.1, "298 K": 17.0, "600 K": 30.5, "1000 K": 42.1}, "isochoric_heat_capacity_J_per_K_mol_atoms": {"50 K": 2.6, "100 K": 6.9, "200 K": 13.0, "298 K": 16.5, "600 K": 21.6, "1000 K": 23.6}, "isochoric_specific_heat_at_298_K_J_per_g_K": 0.636, "mean_on_site_force_constant_N_per_m": {"Fe": 155, "P": 1001, "O": 360}, "rms_displacement_along_one_axis_at_298_K_Å": {"Fe": 0.084, "P": 0.071, "O": 0.106}, "rms_displacement_along_one_axis_at_0_K_Å": {"Fe": 0.044, "P": 0.04, "O": 0.06}, "rms_displacement_by_axis_at_298_K_Å": {"Fe": {"a": 0.091, "b": 0.076, "c": 0.087}, "P": {"a": 0.07, "b": 0.066, "c": 0.079}, "O": {"a": 0.104, "b": 0.105, "c": 0.112}}}, "ground_state": {"method": "r²SCAN+U", "program": "dft", "energy_above_hull_meV_per_atom": 0, "magnetic_order": "antiferromagnetic"}, "notes_on_the_results": {"notes": ["The zone's boundary is listed only where a wave doubles the cell. The softest mode there has 69% of its kinetic energy on O and 22% on Fe. O moves furthest.", "The forces are those of its calculated antiferromagnetic order at 0 K.", "The remaining notes are on the crystal's structure and ground state.", "Its volume ends 7% larger than in the measured structure from which it began, which is beyond the usual error."]}, "run_times": {"this_property": ["r²SCAN+U single point, 159 runs (spin-polarised): from 27 s (22 atoms, 64 k-points) to 2.2 min (44 atoms, 32 k-points) on 16 vCPUs, summing to 3.1 h.", "r²SCAN+U single point, 68 runs (88 atoms, 16 k-points, spin-polarised): 86 s to 6.1 min each on 16 vCPUs, summing to 4.0 h.", "PBEsol+U single point, 4 runs (22 atoms, spin-polarised): from 20 s (24 k-points, light settings) to 37 s (40 k-points) on 4 vCPUs (AMD EPYC), summing to 1.7 min.", "PBEsol+U single point (22 atoms, 168 k-points, spin-polarised): 30 s on 16 vCPUs (AMD EPYC).", "PBEsol+U search for the lowest filling of the orbitals, 2 runs (22 atoms, 12 k-points, spin-polarised, light settings): 20 to 45 s each on 4 vCPUs (AMD EPYC).", "PBEsol+U relaxation (22 atoms, 40 k-points, spin-polarised, 7 steps): 24 s on 16 vCPUs (AMD EPYC).", "PBEsol+U single point with band energies, 2 runs (22 atoms, 168 k-points, spin-polarised): 33 s (bands at 36 k-points) and 47 s (bands at 111 k-points) on 16 vCPUs (AMD EPYC).", "PBEsol+U DFPT permittivity and Born charges with their ground state (22 atoms, 40 k-points, spin-polarised): 4.2 min on 16 vCPUs (AMD EPYC).", "phonopy, phonon spectrum and thermal properties from given force constants (22 atoms): 8 s on 4 vCPUs (AMD EPYC).", "phonopy, phonon density of states from given force constants (22 atoms): 4 s on 4 vCPUs (AMD EPYC).", "phonopy, phonon dispersion from given force constants (22 atoms): 2 s on 4 vCPUs (AMD EPYC).", "Together these used 115 vCPU-hours."]}}